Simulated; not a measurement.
{"formula": "Nb6RhPd", "space_group": "I4/mmm", "property": "optical response and colour of a metal", "method": {"name": "r²SCAN", "program": "dft", "known_error": "In our tests on 21 metals, its reflectance near 633 nm missed the measured one by 4 percentage points in the median, but by 19 to 28 in copper, TiN and AuAl₂, and in an earlier test by 38 in VN."}, "notes": ["The spectrum is that of independent particles, without local fields or spin–orbit coupling. The free electrons' damping isn't calculated, but taken as 0.1 eV. The transitions between bands are smeared by 0.1 eV, and their lifetimes, which would smooth peaks and dips, are left out.", "A reflectance is a flat surface's at normal incidence, and the colour is that of its mirror reflection in daylight. They and ε are means over polarisations. The film is free-standing and has that mean ε, and the sunlight is AM1.5G. The sphere is far smaller than the wavelength, and a value for a range is a mean over photon energy.", "The lowest plasmon is taken as the first energy at which ε₁ rises through zero with an ε₂ under 2, or under 5 if that zero is sharp. The strongest peak of energy loss can lie far higher. Over 8 eV ε₁ often grazes zero, so the plasmon can be many eV wide, and another zero could have counted. Its energy hasn't been tested against measurement."], "structure": {"cell": {"a": 4.644, "c": 12.693}, "sites": [["Nb", "4e", 0, 0, 0.25], ["Nb", "8g", 0, 0.5, 0.1259], ["Rh", "2a", 0, 0, 0], ["Pd", "2b", 0, 0, 0.5]], "relaxed_in": "r²SCAN", "starting_structure": "a calculated one from the Alexandria database"}, "values": {"unscreened_plasma_energy_of_free_electrons_eV": 4.51, "least_unscreened_plasma_energy_over_polarisations_eV": 4.12, "polarisation_of_plasmon_and_onset": "across c", "lowest_plasmon_eV": 11.4, "interband_onset_eV": null, "reflectance_percent": {"450 nm": 59, "550 nm": 69, "633 nm": 68, "650 nm": 67}, "permittivity_at_633_nm": {"ε1": -9.7, "ε2": 36}, "interband_ε2": {"0.5 eV": 98, "0.75 eV": 68, "1 eV": 64, "1.25 eV": 53, "1.5 eV": 51, "2 eV": 36, "3 eV": 18, "5 eV": 14}, "plasmonic_quality_−ε1/ε2_at_633_nm": 0.27, "colour_CIELAB": {"L*": 86, "a*": -3, "b*": 8, "C*": 8}, "sunlight_absorbed_by_an_opaque_piece_percent": 32, "daylight_through_a_10_nm_film_percent": 13, "width_of_hyperbolic_range_eV": 0.0, "absorption_of_a_small_sphere_in_water_um2_per_um3": {"400 to 700 nm": 11, "700 to 1350 nm": 2.8}, "mean_interband_ε2_from_800_to_2500_nm": 64}, "ground_state": {"method": "r²SCAN", "program": "dft", "energy_above_hull_meV_per_atom": 83, "magnetic_order": "none"}, "notes_on_the_results": {"notes": ["The free electrons' plasma energy is 4.51 eV (4.7 across c and 4.1 along c). The plasmon is given for light polarised across c, where the crystal conducts best. With the transitions between bands, the lowest plasmon lies at 11.40 eV, where that polarisation's ε₁ rises through zero and ε₂, with the free electrons' part, is 1.3.", "For light polarised across c, the ε₂ of the transitions between bands is already over 1 at 0.3 eV, the lowest energy that is looked at, so no onset is given. A clear window, in which it stays under 1 just above the plasmon, is looked for only where the plasmon lies under 5 eV.", "At 633 nm, depending on the polarisation, it reflects 67% across c and 70% along c, a contrast of 3 points.", "The absorption of a small sphere of it in water has no strong, clear peak between 0.5 and 5 eV, but rises to 37 μm² per μm³ by 5 eV. The sphere's plasmon needs ε₁ near −3.5 and a small ε₂.", "From 3.48 eV to 3.78 eV, ε₁ is negative for one polarisation and positive for another, and that is the widest of several such stretches. But to count as hyperbolic it has to be larger in size than ε₂ in both, and no such range is 0.05 eV wide. Within that stretch it comes nearest at 3.68 eV, where ε is −1.5 + 17i across c and 0.47 + 17i along c.", "The remaining notes are on the crystal's structure and ground state.", "Another structure of this formula, one from the Materials Project in space group Pm-3, lies 69 meV per atom below the crystal."]}, "run_times": {"this_property": ["r²SCAN single point with independent-particle optics (8 atoms, 512 k-points, 139 bands, k·p interpolation between the k-points): 4.6 min on 4 vCPUs (Intel Xeon)."]}}